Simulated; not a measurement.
{"formula": "Co2Mn3S8", "space_group": "C2/m", "property": "band gap and magnetic moments under pressure", "method": {"name": "r²SCAN, from cells of slightly less and more volume with the shape and atoms relaxed, at 0 K", "program": "dft", "known_error": "In our tests of r²SCAN on nine mostly stiff crystals without moments, the gap's dE/d ln V was on average 1.0 eV from the measured one and its dE/dP 7 meV per GPa, though a soft crystal's error per GPa can be many times that, and those tests say nothing of a magnet's slopes."}, "notes": ["The remaining notes are on the crystal's structure and ground state.", "r²SCAN can choose the wrong magnetic order, or give one to a crystal that really has none."], "caution": "The crystal's structure or ground state is in some doubt; see the notes after the results.", "structure": {"cell": {"a": 11.63, "b": 6.73, "c": 6.217, "beta": 109.22}, "sites": [["Co", "4i", 0.2515, 0, 0.5117], ["Mn", "2a", 0, 0, 0], ["Mn", "4h", 0, 0.252, 0.5], ["S", "4i", 0.122, 0, 0.7261], ["S", "4i", 0.3738, 0, 0.2899], ["S", "8j", 0.1334, 0.241, 0.2902]], "relaxed_in": "r²SCAN", "starting_structure": "a calculated one from the Alexandria database"}, "values": {"gap_slope_with_pressure_meV_per_GPa": -39.4, "gap_slope_with_log_volume_eV": 1.94, "least_direct_gap_slope_with_log_volume_eV": 1.92, "log_moment_slope_with_log_volume": 0.35, "hydrostatic_bulk_modulus_GPa": 49.2}, "ground_state": {"method": "r²SCAN", "program": "dft", "energy_above_hull_meV_per_atom": 56, "band_gap_eV": 0.61, "magnetic_order": "antiferromagnetic"}, "notes_on_the_results": {"notes": ["With 2% less and more volume (steps of 0.02 in ln V), and the shape and atoms relaxed, in the same magnetic order, the pressure changes by +1.04 and −0.93 GPa, which is a bulk modulus of 49.2 GPa. Each 1% of volume changes a by 0.17%, b by 0.16% and c by 0.65%, and the angles too.", "The r²SCAN gap changes by −40 meV when squeezed and by +37 meV when stretched, so dE/d ln V is 1.94 eV and dE/dP is −39.4 meV per GPa.", "The least direct gap changes by −42 meV when squeezed and by +35 meV when stretched, so its dE/d ln V is 1.92 eV and its dE/dP is −39.0 meV per GPa.", "The integral of the spin density's size, which is 0.93 μB per atom, changes by −0.72% when squeezed and by +0.70% when stretched, so d ln m/d ln V is 0.35.", "The remaining notes are on the crystal's structure and ground state.", "Without a U, the gap in r²SCAN of a compound with moments on an open d shell can be several times too narrow."]}, "run_times": {"this_property": ["r²SCAN relaxation in a fixed cell, 7 runs (26 atoms, 90 k-points, spin-polarised): from 30 s (1 step) to 1.8 min (4 steps) on 16 vCPUs (Intel Xeon), summing to 7.0 min.", "r²SCAN single point with band energies, 3 runs (26 atoms, 90 k-points, bands at 40 k-points, spin-polarised): 31 to 56 s each on 16 vCPUs (Intel Xeon), summing to 2.0 min.", "Together these used 2.4 vCPU-hours."]}}